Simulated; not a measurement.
{"formula": "LaAu2InAl", "space_group": "P4/nmm", "property": "electric field gradients and quadrupole couplings", "method": {"name": "r²SCAN", "program": "dft", "known_error": "These runs use's own PAW data, which differ from the ground state's."}, "notes": ["The gradients are for atoms at rest. Vzz is the tensor's principal value of largest size. A coupling is the size of eQVzz/h, for the isotope's tabulated quadrupole moment Q (Stone, IAEA, INDC(NDS)-0833, 2021). A site's number counts its element's sites in the structure's order.", "Spin–orbit coupling is left out, which can move the gradients at and beside Au and In. In our tests it moved some heavy elements' by next to nothing, and Bi's in Bi₂Se₃ by over half."], "caution": "Some of these results are doubtful; see the notes after them.", "structure": {"origin_choice": 2, "cell": {"a": 4.509, "c": 10.985}, "sites": [["La", "2c", 0.25, 0.25, 0.2377], ["Au", "2a", 0.75, 0.25, 0], ["Au", "2c", 0.25, 0.25, 0.6566], ["In", "2b", 0.75, 0.25, 0.5], ["Al", "2c", 0.25, 0.25, 0.883]], "relaxed_in": "r²SCAN", "starting_structure": "a calculated one from the Open Quantum Materials Database"}, "values": {"sites": {"La": {"Vzz_1e21_V_per_m2": 6.25, "asymmetry": 0.0, "isotope": "139La", "quadrupole_coupling_size_MHz": 31.1, "highest_NQR_line_MHz": 6.67}, "Au1": {"Vzz_1e21_V_per_m2": -8.99, "asymmetry": 0.0, "Vzz_axis": "along c", "isotope": "197Au", "quadrupole_coupling_size_MHz": 119, "highest_NQR_line_MHz": 59.5}, "Au2": {"Vzz_1e21_V_per_m2": -2.18, "asymmetry": 0.0, "Vzz_axis": "along c (towards a neighbouring Al)", "isotope": "197Au", "quadrupole_coupling_size_MHz": 28.8, "highest_NQR_line_MHz": 14.4}, "In": {"Vzz_1e21_V_per_m2": -5.46, "asymmetry": 0.0, "isotope": "115In", "quadrupole_coupling_size_MHz": 102, "highest_NQR_line_MHz": 17.0}, "Al": {"Vzz_1e21_V_per_m2": -0.34, "asymmetry": 0.0, "isotope": "27Al", "quadrupole_coupling_size_MHz": 1.22, "highest_NQR_line_MHz": 0.366}}}, "ground_state": {"method": "r²SCAN", "program": "dft", "energy_above_hull_meV_per_atom": 0, "magnetic_order": "none"}, "notes_on_the_results": {"notes": ["At Au1, a coarser mesh of k-points changes the gradient by 7%.", "At Au2, a coarser mesh of k-points changes the gradient by 19%.", "By Löwdin's projections in the DFT code, Au1's d orbitals hold 9.59 electrons, and dxy + dx²−y² − (dxz + dyz)/2 − dz² is +0.01, with z along the axis of Vzz; Au2's d orbitals hold 9.58 electrons, and dxy + dx²−y² − (dxz + dyz)/2 − dz² is +0.01, with z along the axis of Vzz. These counts move charge from anions to cations, so they compare only between sites with like neighbours, and to about 0.03 electron. A positive imbalance makes Vzz more positive, but uneven p orbitals, which aren't counted, often outweigh it.", "The gradient at Au1 and Au2 is less sure than the known error says. Those of linear gold(I) were 11 to 38% too small, and those of square-planar gold(III) up to 1.9 mm/s off, most of all where the measured one is near zero.", "At La, In and Al, a coarser mesh of k-points may change the gradient by up to a quarter, or by 0.04 × 10²¹ V/m² where it is small."]}, "run_times": {"this_property": ["r²SCAN single point with electric field gradients (10 atoms, 1,690 k-points): 1.9 min on 4 vCPUs (Intel Xeon).", "r²SCAN single point with electric field gradients on a coarser k-mesh as a check (10 atoms, 784 k-points): 27 s on 4 vCPUs (Intel Xeon).", "r²SCAN single point (10 atoms, 384 k-points): 25 s on 4 vCPUs (AMD EPYC).", "Together these used 11 vCPU-minutes."]}}